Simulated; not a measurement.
{"material": "amorphous Sn₅₀In₁₈Si₁₈Ga₁₄ oxide", "family": "amorphous oxide semiconductors", "design": {"base": "Sn", "second": "In", "second_percent": 18, "third": "Ga", "third_percent": 14, "fourth": "Si", "fourth_percent": 18}, "nominal_atomic_percent": {"Ga": 4.93, "In": 6.34, "O": 64.79, "Si": 6.34, "Sn": 17.61}, "method": "One cell of this glass, which learned potentials quenched from the melt and DFT then relaxed. One cell's values scatter about the glass's. Springs kept the hot anions from pairing. So fast a quench leaves more disorder than a real glass has, and the composition may really crystallise or unmix. VASP then calculated the cells in r²SCAN+rVV10 at one k-point, without spin. A cell counts as relaxed if no force is over 0.15 eV/Å. A learned potential proposes how the ions follow a strain or a field, and directions in which it slides are pinned. That can leave one cell's modulus a fifth too high. The moduli are Voigt's averages, an upper bound. Neighbours are counted within 1.32 times the cation's usual distance to its three nearest anions, and their means are over the cations. The mean bond length averages each kind of bond's median. The formation energy is from the elements' crystals and molecules, whose runs had their own cutoff and k-meshes, with no correction. The electrons' responses are plain r²SCAN's. ε∞ is from our DFT code, by perturbation theory on a 3×3×3 mesh, with the cells as VASP had relaxed them. The ions' part of κ is VASP's, with Born charges from a finite field at one k-point. The spectrum is VASP's, of independent electrons on a 3×3×3 mesh, with the empty bands raised by HSE06's shift. Tauc's line is fitted where α is 30,000 to 200,000 per cm, and no gap is given where it ends well below the cells' lowest transitions. The index is at 633 nm, from our DFT code's ε∞, with that spectrum's dispersion.", "check_against_measurements": {"summary": "Against measurements on dense films and bulk glasses of oxides and oxynitrides, this method's mean error, and its root-mean-square error in a change, were: density 1% low and 5% (45 cases); Young's modulus 18% low and 21% (29 cases); index 1% high and 3% (34 cases); dielectric constant κ 3% low and 37% (76 cases); Tauc gap 13% low and 23% (31 cases, and 1 with no value). Over amorphous materials of all sorts, they were 1% high and 2% for 50 bond lengths, and 1% high and 13% for 53 coordination numbers. No formation energy or thermal conductivity was compared. Those cases had ε∞ from VASP's finite field at one k-point, so the index and κ with our DFT code's ε∞ haven't been compared with measurements.", "properties": {"density": {"bar": "met", "least_change_taken_as_resolved": "12%"}, "Young's modulus": {"bar": "missed, with an error in a change of 21% (23% among films), against a bar of 11% and 64% for predicting no change", "least_change_taken_as_resolved": "26%"}, "refractive index": {"bar": "missed, with an error in a change of 4.1% among films, against a bar of 3.5% and 19% for predicting no change", "least_change_taken_as_resolved": "7%"}, "dielectric constant κ": {"bar": "missed, with an error in a change of 37% (45% among films), against a bar of 15% and 90% for predicting no change", "least_change_taken_as_resolved": "57%"}, "mean bond length": {"bar": "missed, with an error in a change of 2.7% among films, against a bar of 2% and 22% for predicting no change", "least_change_taken_as_resolved": "4%"}, "mean coordination number": {"bar": "missed, with an error in a change of 13% (15% among films), against a bar of 10% and 69% for predicting no change", "least_change_taken_as_resolved": "17%"}}}, "atoms_in_the_cell": {"Ga": 5, "In": 7, "O": 66, "Si": 6, "Sn": 18}, "density_g_per_cm3": 5.984, "youngs_modulus_gpa": 124.051, "mean_coordination": 5.5, "mean_bond_length_angstrom": 2.024, "formation_energy_ev_per_atom": -1.985, "static_dielectric_constant": 12.444, "refractive_index": 2.023, "bulk_modulus_gpa": 108.313, "shear_modulus_gpa": 47.38, "electronic_dielectric_constant": 3.937, "hse06_gap_between_levels_at_gamma_ev": 2.728, "failures": [], "structure_from_the_learned_potential": {"cubic_cell_side_angstrom": 10.788, "positions_angstrom": {"Ga": [[0.656, 5.822, 4.077], [2.16, 8.727, 4.111], [5.401, 9.236, 2.908], [8.089, 3.021, 10.486], [6.621, 8.029, 7.426]], "In": [[0.918, 7.54, 9.763], [8.697, 6.284, 9.596], [2.784, 1.26, 9.459], [3.611, 8.82, 7.202], [7.005, 2.743, 2.84], [2.714, 4.446, 0.103], [7.815, 8.002, 4.415]], "O": [[6.93, 6.247, 5.359], [10.529, 6.529, 5.481], [7.747, 9.246, 2.353], [2.513, 10.592, 7.878], [10.449, 6.754, 8.216], [7.357, 10.13, 10.048], [4.908, 2.851, 2.351], [3.066, 7.773, 5.374], [6.527, 1.841, 4.691], [10.003, 9.922, 1.559], [8.948, 6.773, 3.081], [1.17, 10.055, 3.304], [0.759, 9.756, 6.121], [7.27, 7.314, 0.662], [3.579, 2.618, 4.946], [5.506, 9.342, 8.347], [0.851, 3.211, 10.673], [9.444, 9.295, 4.584], [1.913, 8.862, 0.419], [0.792, 0.467, 10.145], [6.874, 2.447, 9.064], [2.071, 2.775, 8.192], [4.133, 5.448, 9.217], [1.591, 5.175, 9.053], [8.438, 1.09, 2.821], [1.675, 6.239, 0.494], [8.088, 3.799, 5.524], [3.551, 8.725, 2.801], [1.347, 1.567, 5.948], [4.645, 7.375, 0.314], [4.902, 0.305, 3.199], [5.562, 9.905, 1.141], [9.563, 0.941, 5.421], [7.299, 4.853, 2.605], [2.813, 0.944, 0.896], [10.193, 1.866, 8.257], [8.942, 3.471, 1.435], [3.025, 5.112, 6.799], [9.411, 5.889, 0.872], [5.792, 7.255, 2.976], [5.053, 7.292, 6.871], [8.587, 5.642, 7.199], [6.947, 7.232, 9.015], [3.967, 5.435, 1.768], [9.172, 4.203, 9.453], [2.556, 7.413, 8.361], [7.788, 0.41, 7.27], [4.725, 5.059, 4.435], [8.143, 8.467, 6.573], [4.712, 0.533, 9.923], [9.106, 1.242, 10.499], [10.27, 4.639, 3.09], [9.769, 8.044, 10.368], [6.761, 1.727, 0.925], [5.876, 8.927, 4.754], [6.196, 4.496, 7.321], [4.086, 2.994, 10.23], [0.127, 4.362, 6.914], [0.348, 1.373, 2.369], [9.942, 10.076, 8.51], [3.182, 10.426, 5.464], [1.774, 4.419, 4.502], [6.62, 4.629, 10.692], [5.144, 1.204, 7.026], [2.112, 3.649, 2.011], [1.48, 7.169, 3.151]], "Si": [[8.909, 5.188, 2.249], [2.875, 5.792, 8.231], [7.347, 5.021, 6.339], [10.194, 5.862, 6.89], [10.167, 0.661, 9.33], [1.864, 0.131, 6.389]], "Sn": [[7.955, 1.928, 6.051], [0.239, 3.601, 8.812], [2.117, 3.405, 6.229], [4.772, 1.096, 1.185], [6.215, 0.524, 8.602], [6.04, 8.595, 10.352], [5.913, 5.968, 1.401], [8.003, 0.084, 1.091], [1.239, 10.552, 1.265], [4.718, 0.983, 5.084], [9.542, 9.918, 6.575], [10.043, 0.104, 3.569], [0.187, 3.209, 1.745], [4.915, 6.934, 4.887], [9.096, 7.961, 1.435], [2.903, 7.376, 1.501], [5.498, 3.988, 9.125], [3.526, 3.974, 3.371]]}}, "structure_relaxed_by_dft": {"cubic_cell_side_angstrom": 10.779, "positions_angstrom": {"Ga": [[0.638, 5.825, 4.07], [2.159, 8.729, 4.113], [5.431, 9.229, 2.909], [8.078, 3.022, 10.486], [6.613, 8.013, 7.415]], "In": [[0.914, 7.542, 9.751], [8.683, 6.268, 9.592], [2.781, 1.261, 9.444], [3.605, 8.82, 7.195], [6.991, 2.725, 2.872], [2.711, 4.447, 0.099], [7.817, 7.991, 4.421]], "O": [[6.923, 6.246, 5.356], [10.488, 6.542, 5.468], [7.707, 9.25, 2.358], [2.5, 10.589, 7.859], [10.446, 6.748, 8.213], [7.35, 10.123, 10.045], [4.902, 2.849, 2.345], [3.043, 7.749, 5.383], [6.55, 1.83, 4.741], [9.981, 9.911, 1.561], [8.938, 6.765, 3.076], [1.166, 10.055, 3.301], [0.753, 9.744, 6.101], [7.26, 7.319, 0.672], [3.599, 2.62, 4.947], [5.495, 9.333, 8.344], [0.852, 3.202, 10.649], [9.426, 9.303, 4.572], [1.905, 8.857, 0.427], [0.789, 0.474, 10.133], [6.871, 2.44, 9.053], [2.057, 2.758, 8.163], [4.158, 5.464, 9.208], [1.607, 5.165, 9.038], [8.433, 1.094, 2.827], [1.67, 6.238, 0.489], [8.122, 3.813, 5.494], [3.567, 8.706, 2.82], [1.341, 1.572, 5.903], [4.636, 7.362, 0.324], [4.935, 0.311, 3.202], [5.527, 9.885, 1.125], [9.569, 0.959, 5.426], [7.289, 4.837, 2.604], [2.811, 0.938, 0.907], [10.154, 1.873, 8.233], [8.938, 3.469, 1.434], [3.055, 5.091, 6.797], [9.396, 5.881, 0.87], [5.807, 7.25, 2.989], [5.036, 7.267, 6.877], [8.572, 5.63, 7.206], [6.935, 7.219, 9.014], [3.964, 5.428, 1.775], [9.172, 4.196, 9.448], [2.559, 7.416, 8.357], [7.77, 0.403, 7.256], [4.738, 5.054, 4.415], [8.157, 8.439, 6.58], [4.706, 0.542, 9.92], [9.099, 1.244, 10.493], [10.254, 4.622, 3.097], [9.755, 8.04, 10.361], [6.759, 1.726, 0.933], [5.872, 8.923, 4.781], [6.201, 4.436, 7.286], [4.076, 2.998, 10.202], [0.131, 4.368, 6.891], [0.34, 1.38, 2.359], [9.942, 10.063, 8.5], [3.177, 10.411, 5.439], [1.783, 4.431, 4.498], [6.626, 4.627, 10.671], [5.089, 1.181, 7.047], [2.105, 3.65, 2.007], [1.464, 7.174, 3.134]], "Si": [[8.899, 5.169, 2.248], [2.893, 5.795, 8.22], [7.345, 5.015, 6.32], [10.178, 5.867, 6.881], [10.153, 0.666, 9.315], [1.857, 0.135, 6.362]], "Sn": [[7.99, 1.96, 6.091], [0.238, 3.602, 8.789], [2.121, 3.404, 6.212], [4.77, 1.091, 1.188], [6.207, 0.52, 8.598], [6.027, 8.585, 10.341], [5.911, 5.96, 1.412], [8.004, 0.09, 1.092], [1.23, 10.55, 1.262], [4.73, 0.977, 5.091], [9.529, 9.908, 6.568], [10.043, 0.124, 3.58], [0.188, 3.21, 1.731], [4.9, 6.927, 4.891], [9.081, 7.954, 1.438], [2.899, 7.374, 1.506], [5.497, 3.983, 9.106], [3.525, 3.967, 3.366]]}}, "run_times": ["r²SCAN response to a field in our DFT code, 4 runs (97 to 102 atoms): 28 to 36 s each on one H100."]}